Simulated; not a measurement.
{"formula": "Pd2CuAg5", "space_group": "Pbam", "property": "plasma frequency and Fermi velocity", "method": {"name": "r²SCAN", "program": "The DFT code and BoltzTraP2 26.3.1", "known_error": "In our tests on 28 metals, its plasma frequencies missed the measured ones by 13% in the median and were mostly too high, most of all in the magnets Fe and FeSn, at 1.7 and 2.6 times the measured."}, "notes": ["BoltzTraP2 interpolated the bands from 6616 irreducible k-points. The sums over the Fermi surface are at 300 K, without spin–orbit coupling. The plasma frequency is Drude's, unscreened. All electrons are taken to have one mean free path λ, which isn't calculated. Correlations that make electrons heavier are left out."], "values": {"plasma_frequency_eV": 6.82, "rms_fermi_velocity_1e5_m_per_s": 9.66, "resistivity_times_mean_free_path_1e-16_ohm_m2": 10.9, "lowest_plasma_frequency_eV": 6.76, "highest_plasma_frequency_eV": 6.91, "resistivity_times_mean_free_path_along_best_axis_1e-16_ohm_m2": 10.7, "resistivity_times_mean_free_path_along_worst_axis_1e-16_ohm_m2": 11.0}, "structure": {"cell": {"a": 5.684, "b": 11.34, "c": 3.955}, "sites": [["Pd", "4g", 0.2362, 0.1198, 0], ["Cu", "2b", 0, 0, 0.5], ["Ag", "2d", 0, 0.5, 0.5], ["Ag", "4g", 0.2468, 0.3761, 0], ["Ag", "4h", 0.008, 0.7529, 0.5]], "relaxed_in": "r²SCAN", "starting_structure": "a calculated one from the Alexandria database"}, "ground_state": {"method": "r²SCAN", "program": "dft", "energy_above_hull_meV_per_atom": 40, "magnetic_order": "none"}, "notes_on_the_results": {"notes": ["The plasma frequency is 6.91 eV along b, 6.79 along c and 6.76 along a, with a root mean square of 6.82. On their own k-mesh, these sums have 0.30 states per eV and atom at the Fermi level.", "The resistivity times λ is 10.7 × 10⁻¹⁶ Ω m² along b, 11.0 along c and 11.0 along a, with a harmonic mean of 10.9."]}, "run_times": {"this_property": ["r²SCAN single point with band energies, 27 runs (16 atoms, 180 k-points): from 18 s (bands at 64 k-points) to 67 s (bands at 551 k-points) on 16 vCPUs, summing to 16 min.", "BoltzTraP2, band interpolation and Boltzmann transport, 5 runs (16 atoms): from 14 s (8 bands, 368 irreducible k-points) to 43 s (8 bands, 2,448 irreducible k-points) on 4 vCPUs (Intel Xeon), summing to 1.8 min.", "BoltzTraP2, band interpolation and Boltzmann transport (16 atoms, 8 bands, 6,616 irreducible k-points): 86 s on 32 vCPUs (AMD EPYC).", "Together these used 5.2 vCPU-hours."]}}